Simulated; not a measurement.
{"formula": "C24H22Cl2CoN6O2", "space_group": "P-1", "property": "magnetic ground state among collinear orders", "method": {"name": "r²SCAN+rVV10", "program": "dft", "known_error": "On insulators without a U in our tests, it told rightly whether a magnet has a net moment or is an antiferromagnet in 124 of 135, missed measured ordered moments by 0.4 μB on average, and gave an order to 9 of 22 that really have none. Its competing phases and elements may have used any of our builds. Put on one zero, their energies agreed within 0.13 meV per atom in nine of ten, but about one magnetic run in fifty ended in another state."}, "notes": ["The moments are spins alone, and a site's is that within a sphere whose radius is about 0.4 of its atom's shortest bond.", "A label such as N1 counts that element's sites, in the structure's order.", "Without a U, the gap in r²SCAN+rVV10 of a compound with moments on an open d shell can be several times too narrow."], "caution": "Some of these results are doubtful; see the notes after them.", "values": {"magnetic_order": "ferromagnetic", "kind_of_order_is_decided_in_this_method": false, "net_moment_μB_per_formula_unit": 3.0, "magnetisation_T": 0.061, "site_moments_μB": {"Co": 2.58, "N1": 0.03, "N2": 0.03, "Cl": 0.05}}, "structure": {"cell": {"a": 7.754, "b": 8.623, "c": 8.824, "alpha": 85.66, "beta": 80.07, "gamma": 82.42}, "sites": [["Co", "1a", 0, 0, 0], ["C", "2i", 0.0994, 0.1198, 0.6542], ["C", "2i", 0.1308, 0.6747, 0.8582], ["C", "2i", 0.1983, 0.1873, 0.5261], ["C", "2i", 0.2036, 0.6919, 0.0963], ["C", "2i", 0.2007, 0.5181, 0.8539], ["C", "2i", 0.2732, 0.535, 0.1043], ["C", "2i", 0.2724, 0.446, 0.9789], ["C", "2i", 0.3369, 0.0746, 0.7805], ["C", "2i", 0.3474, 0.4807, 0.2478], ["C", "2i", 0.3751, 0.1992, 0.5265], ["C", "2i", 0.4449, 0.1385, 0.657], ["C", "2i", 0.4939, 0.2707, 0.3944], ["O", "2i", 0.3518, 0.5747, 0.345], ["N", "2i", 0.1318, 0.7616, 0.9779], ["N", "2i", 0.1643, 0.0667, 0.7825], ["N", "2i", 0.4127, 0.3283, 0.2624], ["H", "2i", 0.0373, 0.8946, 0.3455], ["H", "2i", 0.0708, 0.7347, 0.7643], ["H", "2i", 0.1375, 0.2273, 0.4263], ["H", "2i", 0.1999, 0.4538, 0.7531], ["H", "2i", 0.2091, 0.7638, 0.1897], ["H", "2i", 0.326, 0.3234, 0.9768], ["H", "2i", 0.3887, 0.0284, 0.8834], ["H", "2i", 0.3803, 0.2491, 0.1957], ["H", "2i", 0.3941, 0.8168, 0.6425], ["H", "2i", 0.4175, 0.859, 0.3361], ["H", "2i", 0.4539, 0.6323, 0.5633], ["Cl", "2i", 0.2183, 0.0618, 0.1462]], "relaxed_in": "r²SCAN+rVV10", "starting_structure": "a measured one from the Crystallography Open Database"}, "ground_state": {"method": "r²SCAN+rVV10", "program": "dft", "energy_above_hull_meV_per_atom": 202}, "notes_on_the_results": {"notes": ["Its volume ends 6% smaller than in the measured structure from which it began. The calculation leaves out thermal and zero-point expansion.", "The magnetic order is undecided, since the lowest states are too close to rank with confidence. One of them has opposed spins and no net moment, and the values are for another. The spins lie 7.8 Å or more apart and hardly couple, so they would be paramagnetic at all but the lowest temperatures.", "This is the lowest state found from nine collinear starts. With the full k-points, and relaxed only where that promised a gain, the best other state, in which the share of Co–Co pairs that are opposed is all at 7.75 Å, all at 8.62 Å and all at 8.82 Å, lies within 0.1 meV per Co of it.", "Other spin states of Co were relaxed from the one that is given, of a net 3 μB per Co, with any net moment held. They kept its symmetry, so another distortion could lower them. The state of 1 μB lies 22 meV per Co lower. So the state of 3 μB, to which every other result here belongs, isn't the lowest."]}}